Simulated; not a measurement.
{"material": "amorphous SiO₂/largely crystalline HfO₂ with an oxide layer of Sm, at 3.6×10¹⁴ cations/cm²", "family": "thinner and thicker dipole layers between amorphous silica and largely crystalline hafnia", "design": {"dopant": "Sm", "codopant": null, "share": 50, "cations": 4}, "added_cations_1e14_per_cm2": {"Sm": 3.63}, "method": "Learned potentials made this structure. NEP89 quenched the two films, and PET-MAD relaxed them, and then, with every mass set to 25 u, melted the middle of the stack at 5000 K, held it at 3200 K for 4.5 ps, cooled it to 1400 K in 9 ps and then to 100 K, and relaxed it. r²SCAN in our DFT code at 500 eV (PAW, Γ point, dipole correction) then relaxed it for up to 12 steps, towards 0.12 eV/Å. Atoms tagged 0 stayed where the potentials put them, and those tagged 2 moved as one body. The undoped stacks' and crystalline oxides' values were calculated beforehand in our DFT code, with the same PAW files. A threshold shift is the vacuum step of a blank, which is the same stack with a layer of HfO₂, less this stack's. The learned potential is poor for open 4f shells, so it melted Y in place of Sm, and only the DFT relaxation tells the two apart. There Sm is trivalent, with its 4f electrons held in the core, so their levels are left out of the gap. The blank's layer has as many cations as this one. What HSE06 adds to the blank is taken from a blank with eight. No cell was tested for whether bonds still join the silica to the hafnia.", "check_against_measurements": "At this dose the method failed its check. With La, Al and Y, mean shifts from the blank were 0.165 V off, where predicting no shift gives 0.166, though the three came out in the measured order. From the stack with no layer, which wasn't the check's zero, they were 0.05 V off. The measured values were interpolated or scaled from other doses, and the other elements and quantities are unchecked at this one. No measured shift was compared for Sm.", "limits": "There is no silicon channel, gate metal or fixed charge, and the layer was put at the interface by hand. The potentials have no explicit long-range electrostatics. PET-MAD's energies favour large dipoles more than r²SCAN's do, so it probably exaggerates differences between layers. The slab's free faces can set its gap. The melt's height is fixed by an assumed volume for each oxide, which the added thickness mostly repeats.", "note": "This is one small glass. Its step scatters from glass to glass by 0.6 to 1.2 V, depending on the layer, so only the mean of many is a prediction. A state's shares are as our DFT code divides it among the atoms, and another division would give other shares.", "caution": "Some of these results are doubtful; see the notes after them.", "zero_of_the_shifts": "The blank only adds HfO₂ to HfO₂, which should shift nothing, yet its vacuum step lies 0.21 ± 0.05 V from that of the stack with no layer, for an unknown cause. So the zero of these shifts is unsure by about that much, and those from the blank were mostly more negative than the measured ones.", "threshold_shift_of_all_cells_V": {"mean": -0.344, "standard_error": 0.074, "cells": 128, "mean_from_the_stack_with_no_layer": -0.13}, "r2SCAN": {"vacuum_step_hafnia_less_silica_eV": -0.001, "slab_gap_eV": 3.551, "highest_filled_state_shares": {"Si": 0.0, "O": 0.95, "Hf": 0.05, "Sm": 0.0}, "lowest_empty_state_shares": {"Si": 0.03, "O": 0.57, "Hf": 0.31, "Sm": 0.1}, "threshold_shift_V": -1.18, "largest_force_left_eV_per_angstrom": 0.077, "dopants": {"Sm": {"effective_coordination_number": 4.86, "oxygen_bond_angstrom": 2.292, "share_of_its_oxygens_on_Si": 0.15, "share_of_its_oxygens_on_Hf": 0.95}}, "Si_O_Si_bridges": 45, "oxygens_on_one_Si": 7, "O_O_bonds": 0}, "structure_from_the_learned_potentials": {"cell_angstrom": [10.5, 10.5, 28.0], "elements": "Si O O O O O O O O O Si Si O Si O O O O O Si O O Si Si Si O O Si O O O O O Si Si Si Si O O O Si O Si O O Si O Si O O O O O O O Si Si O O Si O Si Si O O Si O O O O O Si Hf Hf O Hf Hf O O O Hf O Hf O O O O O O O O O O O Hf Hf O O O O O O O O O O O Hf O O O Hf O Hf Hf O Hf O O Hf O Hf Hf O O Hf O O Hf O O Hf Hf O Hf O O O Hf O Hf O O Hf O O O Sm Sm O Sm O O Sm", "tags": "0100100000001111101000011001101000111101010101101010101100100110000111101112121222122222222111221122211212211212121112121222111221112121111212211111111111", "positions_angstrom": [[1.001, 0.464, 6.228], [0.832, 9.454, 10.083], [0.733, 9.462, 5.602], [10.414, 1.648, 5.887], [5.764, 4.851, 11.031], [9.079, 9.995, 8.566], [3.467, 5.588, 7.441], [7.79, 6.24, 5.24], [2.524, 7.428, 5.615], [0.857, 7.606, 7.553], [3.625, 1.691, 6.692], [9.263, 5.832, 5.823], [7.133, 1.97, 14.857], [3.318, 7.184, 12.242], [4.053, 0.87, 12.888], [6.194, 2.057, 12.712], [6.732, 6.699, 12.966], [1.061, 4.887, 7.79], [2.034, 7.592, 11.38], [0.24, 6.236, 8.183], [2.949, 3.075, 7.179], [9.174, 3.035, 7.92], [0.988, 7.881, 5.951], [6.896, 5.353, 12.114], [4.141, 4.492, 10.948], [4.939, 6.402, 5.292], [7.831, 2.153, 5.862], [9.289, 2.246, 10.974], [10.444, 6.172, 9.782], [4.55, 7.909, 7.372], [4.961, 1.528, 10.303], [6.599, 3.22, 7.92], [0.977, 0.293, 7.834], [2.572, 4.368, 8.053], [7.738, 2.62, 13.453], [0.052, 0.004, 9.155], [9.352, 5.157, 10.408], [7.058, 9.07, 10.457], [10.41, 6.859, 5.23], [4.629, 8.143, 11.934], [3.802, 6.824, 6.407], [7.892, 2.371, 10.137], [9.294, 2.764, 6.296], [8.124, 4.874, 9.401], [5.089, 1.95, 6.024], [5.491, 8.496, 10.58], [3.237, 4.349, 9.588], [7.906, 3.385, 8.897], [9.974, 3.756, 10.936], [3.947, 0.714, 7.925], [3.534, 5.595, 12.0], [9.305, 6.053, 7.447], [10.271, 1.252, 10.175], [6.349, 5.993, 7.402], [9.971, 8.342, 11.983], [4.817, 1.837, 11.875], [7.565, 9.588, 8.896], [6.233, 4.165, 5.465], [8.446, 5.879, 11.545], [6.339, 5.727, 5.796], [6.504, 0.295, 8.67], [4.964, 0.432, 9.134], [0.965, 8.844, 11.596], [2.498, 0.951, 5.78], [7.126, 8.416, 7.877], [6.422, 2.822, 6.333], [9.533, 4.225, 5.571], [7.394, 4.163, 13.046], [5.564, 7.145, 9.679], [3.918, 3.183, 11.827], [4.52, 9.544, 9.832], [5.906, 7.376, 8.107], [2.099, 5.497, 18.201], [5.059, 1.736, 14.764], [3.316, 0.833, 15.351], [8.814, 7.037, 22.341], [5.208, 8.118, 18.62], [1.81, 8.292, 20.756], [3.641, 9.649, 19.067], [1.813, 0.317, 20.951], [3.562, 9.704, 21.24], [5.312, 8.292, 20.758], [8.761, 7.337, 13.119], [0.066, 5.888, 22.764], [3.562, 3.081, 22.711], [8.813, 5.565, 20.955], [0.063, 8.327, 22.713], [5.311, 3.041, 20.755], [7.059, 3.08, 22.711], [7.062, 8.33, 22.716], [3.564, 0.641, 22.765], [0.516, 4.388, 18.956], [5.144, 9.215, 16.943], [10.054, 6.287, 14.162], [3.563, 4.452, 21.24], [0.063, 9.702, 21.243], [0.058, 2.964, 16.603], [2.057, 5.219, 16.171], [0.063, 3.079, 22.709], [7.062, 0.64, 22.77], [1.813, 3.042, 20.755], [7.062, 4.668, 19.212], [3.574, 4.353, 18.969], [3.563, 5.89, 22.767], [2.264, 1.586, 18.082], [8.812, 8.292, 20.758], [5.315, 0.316, 20.951], [8.516, 2.284, 16.44], [4.415, 3.66, 14.716], [5.312, 5.566, 20.952], [1.61, 9.697, 12.783], [7.062, 9.702, 21.245], [2.178, 9.351, 16.741], [1.814, 7.037, 22.338], [6.865, 9.303, 15.804], [8.808, 1.836, 12.448], [3.069, 5.025, 14.416], [8.812, 0.316, 20.956], [9.273, 1.598, 18.276], [5.313, 1.787, 22.338], [7.331, 3.78, 16.954], [8.812, 1.788, 22.34], [5.312, 7.037, 22.341], [7.061, 5.891, 22.765], [8.366, 8.446, 14.694], [0.573, 2.439, 18.528], [6.022, 6.599, 17.532], [0.063, 0.64, 22.765], [1.814, 1.789, 22.338], [9.424, 5.522, 16.518], [0.777, 7.073, 17.939], [1.848, 8.625, 18.577], [7.061, 4.453, 21.24], [5.126, 1.724, 16.961], [0.064, 4.453, 21.239], [3.167, 7.174, 13.869], [0.248, 9.715, 19.114], [3.333, 7.089, 18.594], [7.756, 5.713, 17.708], [1.815, 5.567, 20.948], [0.006, 4.411, 15.117], [3.559, 8.331, 22.71], [8.812, 3.042, 20.756], [3.576, 0.361, 17.279], [7.99, 0.22, 16.532], [1.494, 4.176, 13.804], [8.392, 7.915, 17.361], [10.078, 7.53, 16.135], [8.703, 9.904, 18.518], [9.099, 3.15, 14.538], [3.313, 9.65, 14.06], [6.758, 9.426, 19.158], [5.672, 10.119, 14.539], [5.432, 3.385, 18.43]]}, "structure_after_r2SCAN": {"cell_angstrom": [10.5, 10.5, 28.0], "elements": "Si O O O O O O O O O Si Si O Si O O O O O Si O O Si Si Si O O Si O O O O O Si Si Si Si O O O Si O Si O O Si O Si O O O O O O O Si Si O O Si O Si Si O O Si O O O O O Si Hf Hf O Hf Hf O O O Hf O Hf O O O O O O O O O O O Hf Hf O O O O O O O O O O O Hf O O O Hf O Hf Hf O Hf O O Hf O Hf Hf O O Hf O O Hf O O Hf Hf O Hf O O O Hf O Hf O O Hf O O O Sm Sm O Sm O O Sm", "tags": "0100100000001111101000011001101000111101010101101010101100100110000111101112121222122222222111221122211212211212121112121222111221112121111212211111111111", "positions_angstrom": [[1.001, 0.464, 6.228], [0.83, 9.493, 10.092], [0.733, 9.462, 5.602], [10.414, 1.648, 5.887], [5.737, 4.883, 10.976], [9.079, 9.995, 8.566], [3.467, 5.588, 7.441], [7.79, 6.24, 5.24], [2.524, 7.428, 5.615], [0.857, 7.606, 7.553], [3.625, 1.691, 6.692], [9.263, 5.832, 5.823], [7.07, 2.159, 14.88], [3.278, 7.223, 12.237], [3.995, 0.948, 12.913], [6.166, 2.112, 12.717], [6.653, 6.766, 12.884], [1.061, 4.887, 7.79], [1.965, 7.632, 11.423], [0.24, 6.236, 8.183], [2.949, 3.075, 7.179], [9.174, 3.035, 7.92], [0.988, 7.881, 5.951], [6.858, 5.414, 12.052], [4.113, 4.53, 10.936], [4.939, 6.402, 5.292], [7.831, 2.153, 5.862], [9.277, 2.275, 11.005], [10.442, 6.182, 9.777], [4.55, 7.909, 7.372], [4.943, 1.526, 10.32], [6.599, 3.22, 7.92], [0.977, 0.293, 7.834], [2.572, 4.368, 8.053], [7.699, 2.714, 13.457], [0.044, 0.031, 9.164], [9.337, 5.186, 10.416], [7.045, 9.068, 10.453], [10.41, 6.859, 5.23], [4.585, 8.177, 11.916], [3.802, 6.824, 6.407], [7.892, 2.382, 10.142], [9.294, 2.764, 6.296], [8.124, 4.876, 9.395], [5.089, 1.95, 6.024], [5.473, 8.501, 10.58], [3.211, 4.342, 9.578], [7.906, 3.385, 8.897], [9.949, 3.79, 10.966], [3.947, 0.714, 7.925], [3.5, 5.659, 11.93], [9.305, 6.053, 7.447], [10.255, 1.288, 10.176], [6.349, 5.993, 7.402], [9.89, 8.414, 11.94], [4.788, 1.874, 11.889], [7.565, 9.588, 8.896], [6.233, 4.165, 5.465], [8.418, 5.948, 11.512], [6.339, 5.727, 5.796], [6.504, 0.295, 8.67], [4.962, 0.44, 9.143], [0.906, 8.89, 11.616], [2.498, 0.951, 5.78], [7.126, 8.416, 7.877], [6.422, 2.822, 6.333], [9.533, 4.225, 5.571], [7.353, 4.235, 12.99], [5.554, 7.154, 9.673], [3.902, 3.227, 11.819], [4.516, 9.542, 9.806], [5.906, 7.376, 8.107], [2.011, 5.72, 18.302], [5.006, 1.864, 14.785], [3.244, 1.026, 15.393], [8.763, 7.265, 22.415], [5.138, 8.322, 18.687], [1.76, 8.519, 20.83], [3.582, 9.884, 19.112], [1.763, 0.544, 21.025], [3.512, 9.931, 21.314], [5.262, 8.519, 20.832], [8.652, 7.454, 13.092], [0.015, 6.115, 22.838], [3.512, 3.308, 22.785], [8.762, 5.792, 21.028], [0.012, 8.555, 22.787], [5.261, 3.268, 20.829], [7.008, 3.307, 22.784], [7.012, 8.557, 22.79], [3.514, 0.868, 22.839], [0.44, 4.577, 19.01], [5.082, 9.374, 16.97], [9.944, 6.424, 14.142], [3.513, 4.68, 21.314], [0.012, 9.93, 21.316], [-0.013, 3.14, 16.633], [2.015, 5.422, 16.266], [0.013, 3.307, 22.783], [7.011, 0.868, 22.843], [1.763, 3.27, 20.829], [7.082, 4.875, 19.258], [3.485, 4.59, 19.056], [3.513, 6.117, 22.841], [2.192, 1.819, 18.086], [8.762, 8.519, 20.832], [5.264, 0.544, 21.024], [8.451, 2.472, 16.447], [4.378, 3.809, 14.757], [5.261, 5.794, 21.025], [1.516, 9.734, 12.821], [7.012, 9.93, 21.318], [2.102, 9.512, 16.769], [1.764, 7.264, 22.412], [6.838, 9.458, 15.848], [8.779, 1.886, 12.481], [3.018, 5.162, 14.538], [8.761, 0.543, 21.029], [9.15, 1.856, 18.312], [5.263, 2.015, 22.412], [7.276, 4.001, 16.931], [8.762, 2.015, 22.414], [5.262, 7.265, 22.414], [7.011, 6.118, 22.838], [8.242, 8.6, 14.619], [0.478, 2.642, 18.57], [5.955, 6.774, 17.647], [0.013, 0.868, 22.839], [1.764, 2.017, 22.412], [9.42, 5.719, 16.557], [0.691, 7.295, 18.053], [1.795, 8.836, 18.658], [7.011, 4.681, 21.314], [5.094, 1.851, 16.969], [0.013, 4.68, 21.313], [3.146, 7.203, 13.868], [0.257, 10.002, 19.192], [3.266, 7.309, 18.667], [7.697, 5.875, 17.708], [1.765, 5.795, 21.022], [-0.069, 4.573, 15.142], [3.508, 8.558, 22.784], [8.762, 3.269, 20.83], [3.505, 0.569, 17.317], [7.988, 0.401, 16.48], [1.455, 4.343, 13.877], [8.262, 8.13, 17.276], [10.087, 7.775, 16.103], [8.656, 10.102, 18.559], [9.054, 3.3, 14.529], [3.25, 9.709, 14.187], [6.66, 9.649, 19.217], [5.632, 10.285, 14.586], [5.368, 3.58, 18.488]]}, "notes_on_the_results": {"known_limit": "Where our DFT code holds a lanthanide's 4f shell in the core, it uses pslibrary's PAW files with an added f projector. That projector was set by agreement with VASP, so a repeat in VASP isn't wholly independent. "}, "run_times": ["melt and quench of 2 cells with the learned potential PET-MAD, 64 runs (154 atoms): 2,962 to 6,970 s each on 4 vCPUs (AMD EPYC).", "r²SCAN relaxation in our DFT code, 128 runs (154 atoms): 125 to 928 s each on 16 vCPUs (AMD EPYC, Intel Xeon).", "HSE06 single point in our DFT code, 4 runs (154 atoms): 391 to 704 s each on 16 vCPUs (AMD EPYC, Intel Xeon)."]}